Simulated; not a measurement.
{"formula": "Sr2PdAuP2", "space_group": "P-6m2", "property": "plasma frequency and Fermi velocity", "method": {"name": "r²SCAN", "program": "The DFT code and BoltzTraP2 26.3.1", "known_error": "In our tests on 28 metals, its plasma frequencies missed the measured ones by 13% in the median and were mostly too high, most of all in the magnets Fe and FeSn, at 1.7 and 2.6 times the measured."}, "notes": ["BoltzTraP2 interpolated the bands from 312 irreducible k-points. The sums over the Fermi surface are at 300 K, without spin–orbit coupling. The plasma frequency is Drude's, unscreened. All electrons are taken to have one mean free path λ, which isn't calculated. Correlations that make electrons heavier are left out."], "caution": "Some of these results are doubtful; see the notes after them.", "values": {"plasma_frequency_eV": 3.77, "rms_fermi_velocity_1e5_m_per_s": 8.24, "resistivity_times_mean_free_path_1e-16_ohm_m2": 28.7, "lowest_plasma_frequency_eV": 0.19, "highest_plasma_frequency_eV": 4.62, "resistivity_times_mean_free_path_along_best_axis_1e-16_ohm_m2": 19.1, "resistivity_times_mean_free_path_along_worst_axis_1e-16_ohm_m2": null}, "structure": {"cell": {"a": 4.228, "c": 8.753}, "sites": [["Sr", "2g", 0, 0, 0.2416], ["Pd", "1c", "1/3", "2/3", 0], ["Au", "1f", "2/3", "1/3", 0.5], ["P", "1d", "1/3", "2/3", 0.5], ["P", "1e", "2/3", "1/3", 0]], "relaxed_in": "r²SCAN", "starting_structure": "a calculated one from the Open Quantum Materials Database"}, "ground_state": {"method": "r²SCAN", "program": "dft", "energy_above_hull_meV_per_atom": 0, "magnetic_order": "none"}, "notes_on_the_results": {"notes": ["The plasma frequency is 4.62 eV in the ab plane and 0.19 along c, with a root mean square of 3.77. On their own k-mesh, these sums have 0.18 states per eV and atom at the Fermi level.", "The resistivity times λ is 19.1 × 10⁻¹⁶ Ω m² in the ab plane and 12000 along c, with a harmonic mean of 28.7. A product of over 999 isn't given as a value, since it is only rough, and the k-mesh's noise can make it far too low.", "A plasma frequency under 0.2 eV may be mostly the k-mesh's noise."]}, "run_times": {"this_property": ["r²SCAN single point with band energies, 2 runs (6 atoms, 405 k-points): 20 s (bands at 64 k-points) and 36 s (bands at 150 k-points) on 4 vCPUs (AMD EPYC).", "r²SCAN single point with band energies, 3 runs (6 atoms, 405 k-points): from 11 s to 19 s (both of those: bands at 320 k-points) on 16 vCPUs (AMD EPYC), summing to 43 s.", "BoltzTraP2, band interpolation and Boltzmann transport, 3 runs (6 atoms, 4 bands): from 5 s (312 irreducible k-points) to 8 s (64 irreducible k-points) on 4 vCPUs (AMD EPYC), summing to 20 s.", "Together these used 17 vCPU-minutes."]}}